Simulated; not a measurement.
{"material": "RhO₂ on β-Ga₂O₃(001)", "family": "contacts to zinc oxide and gallium oxide", "design": {"semiconductor": "beta-Ga2O3", "face": "(001)", "contact": "RhO2"}, "name": "RhO₂ on β-Ga₂O₃(001)", "semiconductor": "beta-Ga2O3", "semiconductor_face": "(001)", "contact": "RhO2", "contact_structure": "relaxed from COD 1538934", "contact_space_group": "P4_2/mnm", "spin": "none, so any magnetic order is left out", "terminating_element": null, "segregated_element": null, "method": "Periodic cells of alternating semiconductor and contact, each with two interfaces and its own orientation of the contact, which takes the strain. The learned potential PET-MAD chose each cell's endings and arrangement. The DFT code then relaxed all but the semiconductor's middle in r²SCAN (PAW, 480 eV). A barrier joins r²SCAN's Fermi level to the bulk's HSE06 band edges through the electrostatic potential in that middle. It and the interface energy are means of the cell's two interfaces. The interface energy is against the bulk semiconductor and the strained contact, whose strain energy is the learned potential's, at the chemical potentials given, which are in the middle of any range that is left free, and against the pure element for any added atoms. That with no reservoir has each cell at the potentials that favour it least, of those that the two crystals allow. A relaxation has settled once its forces are under 0.12 eV/Å and the next step promises under 0.03 eV, or once they are under 0.35 eV/Å and two steps have gained under 0.03 eV.", "check_against_measurements": {"summary": "This method failed its comparison with measurements on such contacts. Against published electron barriers of 28 contacts on ZnO and β-Ga₂O₃, it was 0.57 eV off (root mean square), and 0.28 eV too low on average. The difference between two contacts was 0.75 eV off, which is worse than the 0.25 eV of predicting none, as it makes barriers vary with the metal far more than measured ones do. Compounds and interface energies are unchecked. That comparison came before the search was made to favour stoichiometric faces, and a rerun of most of its cases was still worse than predicting none. The calculated gaps of ZnO and β-Ga₂O₃ are only 2.50 and 4.19 eV, against a measured 3.35 (as quoted in Allen's thesis, University of Canterbury, 2008) and 4.88 (as quoted by Mock et al., Physical Review B 96, 245205, 2017), so hole barriers are probably too low. So these values are this method's, and aren't known to be a real contact's.", "properties": {}}, "notes": ["with one cell, the barrier is that of the arrangement found, and another search could give a different one", "every interface is clean and at 0 K; the search lets the outer 3 to 4 Å of each crystal mix, which for a reactive metal can take up most or all of the contact, as that may be only 11 Å thick", "the search is short and can miss the lowest arrangement, and the barriers have no image lowering or band bending", "the k-mesh is shifted to leave out the zone's centre, so states at a band's very edge aren't sampled; a negative barrier means that the Fermi level lies in the band, and its size is rough"], "caution": "Some of these results are doubtful; see the notes after them.", "electron_barrier_eV": 2.44, "hole_barrier_eV": 1.74, "hse06_band_gap_eV": 4.19, "interface_energy_J_per_m2": 1.87, "interface_energy_with_no_reservoir_J_per_m2": 1.92, "values_are": "means over the cells", "cells_without_a_result": 0, "barrier_standard_error_eV": 0.28, "barrier_standard_error_is": "from the difference between a cell's two interfaces", "chemical_potentials_against_the_elements_eV": {"Ga": -4.15, "O": -0.71, "Rh": -1.43}, "cells": [{"contact_face": "(100)", "contact_strains_percent": [1.6, -0.7], "area_angstrom2": 55.9, "formula": "Ga47O119Rh24", "electron_barrier_eV": 2.44, "hole_barrier_eV": 1.74, "interface_energy_J_per_m2": 1.87, "rough_electron_barriers_at_the_semiconductors_upper_and_lower_faces_from_the_field_in_its_middle_eV": [2.16, 2.72], "k_mesh": [4, 4, 1], "largest_force_eV_per_angstrom": 0.15, "relaxation_settled": true, "thickest_mixed_layer_angstrom": 0.0, "contact_atoms": 70, "contact_atoms_over_3.6_angstrom_from_the_semiconductors": 37, "structure_from_the_learned_potential": {"lattice_angstrom": [[4.557, 6.128, 0.0], [-4.557, 6.128, 0.0], [-0.032, 3.478, 35.931]], "species": ["O", "O", "O", "O", "Rh", "Rh", "Rh", "Rh", "O", "O", "O", "O", "O", "O", "O", "O", "Rh", "Rh", "Rh", "Rh", "O", "O", "O", "O", "O", "O", "Ga", "O", "O", "Ga", "Ga", "Ga", "O", "O", "Ga", "Ga", "O", "O", "O", "O", "O", "O", "Ga", "Ga", "Ga", "O", "O", "O", "Ga", "Ga", "Ga", "O", "O", "O", "O", "O", "O", "Ga", "Ga", "Ga", "O", "O", "O", "Ga", "Ga", "Ga", "O", "O", "O", "O", "O", "O", "Ga", "Ga", "Ga", "O", "O", "O", "Ga", "Ga", "Ga", "O", "O", "O", "O", "O", "O", "Ga", "Ga", "Ga", "O", "O", "O", "Ga", "Ga", "Ga", "O", "O", "O", "O", "O", "O", "Ga", "Ga", "Ga", "O", "O", "O", "Ga", "Ga", "Ga", "O", "O", "O", "O", "O", "O", "O", "Ga", "Ga", "Ga", "O", "O", "Ga", "Ga", "Ga", "O", "O", "O", "O", "O", "O", "O", "Ga", "Ga", "Ga", "Ga", "Ga", "O", "O", "O", "O", "O", "O", "O", "O", "Rh", "Rh", "Rh", "Rh", "O", "O", "O", "O", "O", "O", "O", "O", "Rh", "Rh", "Rh", "Rh", "O", "O", "O", "O", "O", "O", "O", "O", "Rh", "Rh", "Rh", "Rh", "O", "O", "O", "O", "O", "O", "O", "O", "Rh", "Rh", "Rh", "Rh", "O", "O", "O", "O"], "cartesian_positions_angstrom": [[-0.139, 11.612, -15.873], [-0.134, 8.569, -15.862], [-0.129, 5.521, -15.858], [-0.088, 2.438, -15.843], [3.614, 7.017, -14.939], [-0.93, 3.987, -14.926], [-0.973, 7.034, -14.924], [-0.961, 10.101, -14.913], [-1.72, 2.442, -14.084], [2.72, 5.482, -14.032], [-1.812, 5.517, -14.002], [-1.816, 8.574, -13.996], [0.54, 10.125, -13.691], [0.517, 7.039, -13.677], [0.401, 0.867, -13.541], [0.398, 4.02, -13.52], [1.41, 8.566, -12.837], [1.274, 2.451, -12.772], [-3.263, 5.482, -12.652], [1.338, 5.587, -12.633], [2.274, 7.102, -11.904], [-2.265, 3.932, -11.785], [-0.136, 8.691, -11.753], [-2.541, 7.038, -11.72], [2.021, 3.967, -11.686], [0.12, 11.532, -11.014], [-0.955, 7.249, -10.909], [0.273, 5.909, -10.838], [0.016, 2.333, -10.277], [0.029, 9.749, -10.19], [-1.582, 3.358, -10.106], [1.562, 3.355, -9.975], [1.45, 8.516, -9.704], [-1.443, 8.554, -9.666], [0.091, 0.439, -9.454], [1.378, 6.655, -9.32], [1.587, 4.725, -8.785], [-1.505, 4.573, -8.768], [-0.039, 10.802, -8.657], [3.06, 6.825, -8.309], [-3.148, 6.75, -8.142], [0.085, 6.718, -7.994], [-3.001, 4.875, -7.454], [-0.058, 4.88, -7.429], [3.054, 4.795, -7.343], [0.027, 2.928, -7.185], [-1.533, 9.042, -6.996], [1.519, 9.092, -7.003], [3.046, 8.103, -6.841], [-3.042, 8.021, -6.807], [0.006, 8.076, -6.773], [-1.533, 5.256, -6.239], [-0.005, 11.399, -6.227], [1.528, 5.212, -6.254], [3.048, 7.622, -5.055], [0.001, 7.599, -4.995], [-3.045, 7.609, -5.016], [-1.519, 4.751, -4.484], [0.0, 10.878, -4.484], [1.519, 4.751, -4.484], [-1.519, 9.885, -4.196], [0.0, 3.757, -4.196], [1.519, 9.885, -4.196], [-1.519, 7.976, -3.866], [0.0, 1.848, -3.866], [1.519, 7.976, -3.866], [-1.519, 6.085, -3.178], [0.0, 12.213, -3.178], [1.519, 6.085, -3.178], [3.038, 8.141, -2.462], [0.0, 8.141, -2.462], [-3.038, 8.141, -2.462], [3.038, 6.251, -1.775], [0.0, 6.251, -1.775], [-3.038, 6.251, -1.775], [3.038, 4.341, -1.445], [0.0, 4.341, -1.445], [-3.038, 4.341, -1.445], [-1.519, 3.348, -1.156], [0.0, 9.476, -1.156], [1.519, 3.348, -1.156], [-1.519, 6.604, -0.616], [0.0, 0.476, -0.616], [1.519, 6.604, -0.616], [-1.519, 2.88, 0.616], [0.0, 9.008, 0.616], [1.519, 2.88, 0.616], [-1.519, 6.136, 1.156], [0.0, 0.008, 1.156], [1.519, 6.136, 1.156], [3.038, 5.143, 1.445], [0.0, 5.143, 1.445], [-3.038, 5.143, 1.445], [-1.519, 9.361, 1.775], [0.0, 3.233, 1.775], [1.519, 9.361, 1.775], [-1.519, 7.471, 2.462], [0.0, 1.343, 2.462], [1.519, 7.471, 2.462], [-1.519, 3.399, 3.178], [0.0, 9.527, 3.178], [1.519, 3.399, 3.178], [3.038, 7.636, 3.866], [0.0, 7.636, 3.866], [-3.038, 7.636, 3.866], [3.038, 5.727, 4.196], [0.0, 5.727, 4.196], [-3.038, 5.727, 4.196], [-1.519, 4.734, 4.484], [0.0, 10.861, 4.484], [1.519, 4.734, 4.484], [-1.536, 8.041, 5.028], [-0.001, 1.812, 5.077], [1.54, 8.018, 5.017], [-1.485, 4.19, 6.208], [-0.008, 10.432, 6.276], [1.482, 4.216, 6.229], [-0.014, 6.555, 6.787], [1.536, 7.513, 6.791], [-1.512, 7.596, 6.826], [0.016, 1.399, 6.882], [3.043, 6.536, 7.213], [-2.996, 6.587, 7.208], [-2.974, 4.624, 7.365], [2.971, 4.636, 7.381], [-0.044, 4.751, 7.407], [1.647, 8.869, 8.058], [-1.521, 8.962, 8.156], [0.052, 2.549, 8.376], [1.416, 4.784, 8.661], [-1.493, 4.805, 8.68], [0.283, 10.884, 8.886], [0.157, 7.138, 9.224], [0.066, 8.946, 9.287], [-1.508, 2.996, 9.486], [1.496, 2.97, 9.703], [-3.134, 5.713, 10.095], [1.332, 6.043, 10.09], [-2.445, 7.426, 10.489], [2.505, 7.475, 10.49], [2.185, 4.408, 10.843], [-2.394, 4.189, 10.874], [-0.133, 2.929, 10.999], [-0.216, 9.003, 11.16], [-0.041, 12.025, 11.31], [-0.123, 5.885, 11.335], [-0.928, 1.329, 12.076], [-1.053, 7.447, 12.075], [-0.989, 10.52, 12.152], [-0.982, 4.369, 12.16], [-1.859, 8.981, 13.005], [2.728, 5.963, 13.013], [-1.872, 5.909, 13.019], [-1.794, 2.815, 13.027], [0.396, 7.463, 13.426], [0.46, 4.382, 13.462], [0.445, 1.333, 13.47], [0.445, 10.5, 13.466], [1.299, 8.975, 14.322], [-3.268, 5.912, 14.346], [1.308, 2.858, 14.342], [1.288, 5.933, 14.324], [-2.429, 7.448, 15.265], [2.139, 4.402, 15.254], [2.113, 7.452, 15.264], [-2.423, 4.377, 15.26], [-0.153, 8.985, 15.636], [4.404, 5.919, 15.65], [-0.148, 2.856, 15.648], [-0.154, 5.915, 15.638], [-0.976, 7.449, 16.562], [-0.978, 10.517, 16.563], [-0.983, 1.322, 16.563], [-0.978, 4.384, 16.565], [-1.801, 8.983, 17.485], [2.755, 5.919, 17.486], [-1.802, 2.853, 17.49], [-1.802, 5.919, 17.485], [0.476, 7.452, 17.855], [0.478, 10.516, 17.849], [0.48, 1.32, 17.845], [0.475, 4.385, 17.855], [1.298, 8.988, 18.778], [-3.26, 5.921, 18.778], [1.299, 2.848, 18.776], [1.304, 5.919, 18.775], [-2.424, 7.45, 19.698], [2.11, 4.383, 19.712], [2.11, 7.449, 19.711], [-2.427, 4.392, 19.688]]}, "structure_relaxed_in_r2scan": {"lattice_angstrom": [[4.557, 6.128, 0.0], [-4.557, 6.128, 0.0], [-0.022, 3.47, 35.969]], "species": ["O", "O", "O", "O", "Rh", "Rh", "Rh", "Rh", "O", "O", "O", "O", "O", "O", "O", "O", "Rh", "Rh", "Rh", "Rh", "O", "O", "O", "O", "O", "O", "Ga", "O", "O", "Ga", "Ga", "Ga", "O", "O", "Ga", "Ga", "O", "O", "O", "O", "O", "O", "Ga", "Ga", "Ga", "O", "O", "O", "Ga", "Ga", "Ga", "O", "O", "O", "O", "O", "O", "Ga", "Ga", "Ga", "O", "O", "O", "Ga", "Ga", "Ga", "O", "O", "O", "O", "O", "O", "Ga", "Ga", "Ga", "O", "O", "O", "Ga", "Ga", "Ga", "O", "O", "O", "O", "O", "O", "Ga", "Ga", "Ga", "O", "O", "O", "Ga", "Ga", "Ga", "O", "O", "O", "O", "O", "O", "Ga", "Ga", "Ga", "O", "O", "O", "Ga", "Ga", "Ga", "O", "O", "O", "O", "O", "O", "O", "Ga", "Ga", "Ga", "O", "O", "Ga", "Ga", "Ga", "O", "O", "O", "O", "O", "O", "O", "Ga", "Ga", "Ga", "Ga", "Ga", "O", "O", "O", "O", "O", "O", "O", "O", "Rh", "Rh", "Rh", "Rh", "O", "O", "O", "O", "O", "O", "O", "O", "Rh", "Rh", "Rh", "Rh", "O", "O", "O", "O", "O", "O", "O", "O", "Rh", "Rh", "Rh", "Rh", "O", "O", "O", "O", "O", "O", "O", "O", "Rh", "Rh", "Rh", "Rh", "O", "O", "O", "O"], "cartesian_positions_angstrom": [[-0.114, 11.615, -15.83], [-0.112, 8.57, -15.815], [-0.106, 5.524, -15.815], [-0.063, 2.441, -15.802], [3.601, 7.022, -14.947], [-0.947, 3.988, -14.931], [-0.994, 7.033, -14.931], [-0.982, 10.104, -14.925], [-1.77, 2.44, -14.112], [2.683, 5.488, -14.062], [-1.864, 5.513, -14.045], [-1.875, 8.577, -14.022], [0.487, 10.119, -13.654], [0.449, 7.038, -13.639], [0.364, 0.872, -13.524], [0.366, 4.016, -13.495], [1.378, 8.556, -12.837], [1.252, 2.447, -12.743], [-3.285, 5.477, -12.668], [1.31, 5.576, -12.657], [2.238, 7.103, -11.92], [-2.266, 3.915, -11.816], [-0.142, 8.661, -11.722], [-2.523, 7.021, -11.751], [2.037, 3.974, -11.699], [0.128, 11.528, -11.006], [-0.969, 7.22, -10.872], [0.265, 5.887, -10.826], [0.021, 2.337, -10.332], [0.018, 9.737, -10.179], [-1.58, 3.362, -10.127], [1.559, 3.366, -9.985], [1.458, 8.516, -9.707], [-1.463, 8.55, -9.663], [0.093, 0.432, -9.451], [1.382, 6.656, -9.317], [1.593, 4.73, -8.791], [-1.505, 4.57, -8.779], [-0.043, 10.799, -8.662], [3.066, 6.853, -8.321], [-3.142, 6.758, -8.146], [0.081, 6.734, -8.002], [-3.004, 4.887, -7.455], [-0.057, 4.896, -7.435], [3.054, 4.802, -7.342], [0.033, 2.944, -7.201], [-1.531, 9.052, -7.003], [1.518, 9.104, -7.015], [3.05, 8.127, -6.844], [-3.04, 8.032, -6.81], [0.007, 8.088, -6.772], [-1.533, 5.251, -6.245], [-0.005, 11.394, -6.228], [1.528, 5.206, -6.256], [3.048, 7.638, -5.061], [0.001, 7.608, -4.999], [-3.045, 7.62, -5.022], [-1.519, 4.751, -4.484], [0.0, 10.878, -4.484], [1.519, 4.751, -4.484], [-1.519, 9.885, -4.196], [0.0, 3.757, -4.196], [1.519, 9.885, -4.196], [-1.519, 7.976, -3.866], [0.0, 1.848, -3.866], [1.519, 7.976, -3.866], [-1.519, 6.085, -3.178], [0.0, 12.213, -3.178], [1.519, 6.085, -3.178], [3.038, 8.141, -2.462], [0.0, 8.141, -2.462], [-3.038, 8.141, -2.462], [3.038, 6.251, -1.775], [0.0, 6.251, -1.775], [-3.038, 6.251, -1.775], [3.038, 4.341, -1.445], [0.0, 4.341, -1.445], [-3.038, 4.341, -1.445], [-1.519, 3.348, -1.156], [0.0, 9.476, -1.156], [1.519, 3.348, -1.156], [-1.519, 6.604, -0.616], [0.0, 0.476, -0.616], [1.519, 6.604, -0.616], [-1.519, 2.88, 0.616], [0.0, 9.008, 0.616], [1.519, 2.88, 0.616], [-1.519, 6.136, 1.156], [0.0, 0.008, 1.156], [1.519, 6.136, 1.156], [3.038, 5.143, 1.445], [0.0, 5.143, 1.445], [-3.038, 5.143, 1.445], [-1.519, 9.361, 1.775], [0.0, 3.233, 1.775], [1.519, 9.361, 1.775], [-1.519, 7.471, 2.462], [0.0, 1.343, 2.462], [1.519, 7.471, 2.462], [-1.519, 3.399, 3.178], [0.0, 9.527, 3.178], [1.519, 3.399, 3.178], [3.038, 7.636, 3.866], [0.0, 7.636, 3.866], [-3.038, 7.636, 3.866], [3.038, 5.727, 4.196], [0.0, 5.727, 4.196], [-3.038, 5.727, 4.196], [-1.519, 4.734, 4.484], [0.0, 10.861, 4.484], [1.519, 4.734, 4.484], [-1.534, 8.025, 5.032], [-0.001, 1.804, 5.082], [1.538, 8.007, 5.018], [-1.491, 4.192, 6.21], [-0.009, 10.428, 6.278], [1.482, 4.215, 6.228], [-0.011, 6.556, 6.824], [1.544, 7.501, 6.783], [-1.516, 7.586, 6.828], [0.019, 1.385, 6.882], [3.047, 6.524, 7.21], [-2.995, 6.572, 7.214], [-2.979, 4.61, 7.372], [2.97, 4.624, 7.382], [-0.045, 4.742, 7.4], [1.645, 8.847, 8.063], [-1.52, 8.949, 8.166], [0.053, 2.532, 8.384], [1.412, 4.791, 8.648], [-1.488, 4.788, 8.675], [0.279, 10.882, 8.899], [0.146, 7.138, 9.279], [0.068, 8.946, 9.296], [-1.506, 2.984, 9.485], [1.497, 2.966, 9.697], [-3.14, 5.715, 10.1], [1.35, 6.032, 10.09], [-2.456, 7.423, 10.487], [2.523, 7.461, 10.471], [2.191, 4.404, 10.828], [-2.397, 4.188, 10.864], [-0.135, 2.923, 11.02], [-0.218, 9.004, 11.182], [-0.045, 12.016, 11.332], [-0.121, 5.873, 11.355], [-0.942, 1.323, 12.097], [-1.063, 7.439, 12.092], [-1.004, 10.513, 12.165], [-1.0, 4.368, 12.165], [-1.901, 8.973, 12.976], [2.682, 5.953, 12.988], [-1.916, 5.906, 12.992], [-1.839, 2.808, 12.994], [0.366, 7.454, 13.455], [0.418, 4.375, 13.493], [0.405, 1.321, 13.504], [0.414, 10.494, 13.493], [1.29, 8.968, 14.335], [-3.276, 5.906, 14.357], [1.296, 2.848, 14.353], [1.277, 5.923, 14.334], [-2.398, 7.44, 15.226], [2.17, 4.394, 15.214], [2.143, 7.445, 15.224], [-2.39, 4.368, 15.221], [-0.119, 8.978, 15.689], [4.437, 5.911, 15.706], [-0.114, 2.846, 15.705], [-0.119, 5.909, 15.698], [-0.99, 7.442, 16.576], [-0.991, 10.509, 16.575], [-0.997, 1.314, 16.575], [-0.99, 4.377, 16.579], [-1.863, 8.977, 17.45], [2.692, 5.911, 17.454], [-1.864, 2.845, 17.458], [-1.866, 5.912, 17.454], [0.418, 7.444, 17.926], [0.417, 10.509, 17.923], [0.418, 1.312, 17.919], [0.415, 4.377, 17.927], [1.285, 8.98, 18.808], [-3.27, 5.912, 18.805], [1.287, 2.841, 18.802], [1.291, 5.911, 18.802], [-2.388, 7.443, 19.681], [2.146, 4.377, 19.691], [2.146, 7.442, 19.698], [-2.391, 4.382, 19.675]]}}], "notes_on_the_results": {"notes": ["the search could add or remove atoms at the chemical potentials given, as if from a reservoir, and the interface energy includes what that gained; had the two crystals been their only source, with pure elements left over, the same cells would give 1.92 J/m², or less if those elements reacted in turn", "the valence edge is the highest level on the k-mesh, without spin–orbit coupling, so the gap and the hole barrier may be a little over this method's converged values"]}, "run_times": ["structure search with the learned potential PET-MAD, 2 runs (190 to 206 atoms): 1,208 to 1,209 s each on 16 vCPUs (AMD EPYC).", "r²SCAN relaxation (190 atoms): 330 s on 16 vCPUs (AMD EPYC).", "r²SCAN single point (190 atoms): 702 s on 16 vCPUs (AMD EPYC)."]}